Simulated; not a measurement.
{"formula": "C7H12O4", "space_group": "P-1", "property": "Bader charges", "method": {"name": "r²SCAN+rVV10, with Bader's analysis of the density", "program": "our DFT code", "known_error": "In our tests on over 100 crystals, our DFT code's and VASP's mean charges of an element differed by 0.01 e in the median, and by about 0.3 e at most, in perchlorates, where our DFT code's match a calculation with all the electrons."}, "notes": ["Sites are numbered by element in the order of the structure's list, and are given only where an element's atoms differ by 0.05 e or more.", "A Bader charge is not an oxidation state: in a salt it's usually smaller, and in an alloy it also counts how the atoms share the space.", "Our own script averages the atoms' charges, and gives any maximum of the density on a bond between two like atoms of a non-metal or metalloid to those atoms.", "The remaining notes are on the crystal's structure and ground state.", "In a crystal of molecules, the gap in r²SCAN+rVV10 was typically 35 to 45% narrower than by G₀W₀ in our tests."], "values": {"mean_charges_e": {"C": 0.39, "H": 0.19, "O": -1.25}, "charges_of_unlike_sites_e": {"C1": 0.03, "C2": 0.02, "C3": 1.68, "C4": -0.02, "C5": 0.01, "C6": -0.01, "C7": 0.99, "H1": 0.03, "H2": 0.04, "H3": 0.05, "H4": 0.03, "H5": 0.04, "H6": 0.05, "H7": 0.66, "H8": 0.04, "H9": 0.04, "H10": 0.63, "H11": 0.64, "H12": 0.04, "O1": -1.25, "O2": -1.27, "O3": -1.26, "O4": -1.22}, "mean_basin_volumes_Å3": {"C": 7.4, "H": 5.1, "O": 17.2}}, "structure": {"cell": {"a": 6.72, "b": 6.7, "c": 8.303, "alpha": 82.55, "beta": 84.46, "gamma": 79.72}, "sites": [["C", "2i", -0.0095, 0.2193, 0.2284], ["C", "2i", 0.0286, 0.373, 0.3367], ["C", "2i", 0.1526, 0.9154, 0.6827], ["C", "2i", 0.1665, 0.5181, 0.2483], ["C", "2i", 0.1903, 0.0968, 0.1631], ["C", "2i", 0.3279, 0.2413, 0.0722], ["C", "2i", 0.3571, 0.4009, 0.1748], ["H", "2i", 0.0907, 0.6997, 0.8762], ["H", "2i", 0.1009, 0.2898, 0.4437], ["H", "2i", 0.1143, 0.5387, 0.6201], ["H", "2i", 0.0877, 0.6139, 0.1484], ["H", "2i", 0.1618, 0.9931, 0.0802], ["H", "2i", 0.2021, 0.62, 0.3298], ["H", "2i", 0.2836, 0.1439, 0.6996], ["H", "2i", 0.2667, 0.0057, 0.2652], ["H", "2i", 0.2555, 0.3217, 0.9637], ["H", "2i", 0.4526, 0.3911, 0.6689], ["H", "2i", 0.4623, 0.7707, 0.4542], ["H", "2i", 0.4761, 0.1597, 0.032], ["O", "2i", 0.1858, 0.0586, 0.7666], ["O", "2i", 0.2323, 0.8931, 0.5459], ["O", "2i", 0.4146, 0.2923, 0.6046], ["O", "2i", 0.4739, 0.5695, 0.802]], "relaxed_in": "r²SCAN+rVV10", "starting_structure": "a measured one from the Crystallography Open Database"}, "ground_state": {"method": "r²SCAN+rVV10", "program": "our DFT code", "energy_above_hull_meV_per_atom": 111, "magnetic_order": "none"}, "notes_on_the_results": {"notes": ["The remaining notes are on the crystal's structure and ground state.", "Its volume ends 10% smaller and its cell's b ends 7% shorter than in the measured structure from which it began. The calculation leaves out thermal and zero-point expansion."]}, "run_times": {"this_property": ["Our DFT code, r²SCAN+rVV10 single point with Bader charges (46 atoms, 120 k-points): 27 s on 16 vCPUs (Intel Xeon)."]}}